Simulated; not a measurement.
{"series": "Core levels after adsorption of the methylaluminium chlorides on β-Si₃N₄(0001) with 6.0 NH₂ and 6.0 NH per nm²", "what_changes": "the number of Cl", "about": "These values are gathered from the members' own records, and the series may have further members that aren't given here. A pair of members is compared in the methods that have both. The methods disagree on it if two put it in opposite orders, each by more than any stated margin, and it's otherwise too close to tell if one is within that margin. Signs are counted likewise. A percentage is null where the mean size is within the margin. Agreement between methods doesn't show that they're right.", "quantities": [{"quantity": "Al 2p3/2 binding energy from the clean face's vacuum level, in eV", "methods_and_checks": ["Plane-wave PAW DFT in VASP 6.6.1, as the difference of total energies with and without a core hole, corrected on a surface for the hole's periodic images. Each functional takes the same structure, which r²SCAN+rVV10 in our DFT code relaxed, mostly from a learned potential's proposal. Each element's binding energies are tied to one measured line, so the functionals' agreement on their size shows little, and it's their changes between members that test them. The runs have a frozen core, and on our test molecules r²SCAN's 2p shifts of Al, Si, P and S were on average 6 to 7% larger than all-electron PySCF's, by up to 0.6 eV, and some metals' were off by as large a share or more. A small shift whose initial- and final-state parts nearly cancel can be off by a larger one. A member with unlike atoms of an element gives the sort that its note names. Unless the quantity names an element, that atom can be of another element from one member to the next, as the one that binds comes first. Outside metals each face has its own zero, its vacuum level, so a change of binding energy between faces includes that of their potentials, and spectra wouldn't show it as it stands. Members can differ in their site and coverage, and their own records have the known errors."], "members": [{"member": "AlMe3", "note": "2p3/2 of Al in AlMe3, bonded to 3 C, and to N of the surface; its sort is unchecked against measurements", "r²SCAN": 76.01, "HSE06": 75.93, "PBEsol": 75.93}, {"member": "AlMe2Cl", "note": "2p3/2 of Al in AlMe2Cl, bonded to 2 C and Cl, and to N of the surface; its sort is unchecked against measurements", "r²SCAN": 77.04, "HSE06": 76.97, "PBEsol": 76.91}, {"member": "AlMeCl2", "note": "2p3/2 of Al in AlMeCl2, bonded to C and 2 Cl, and to N of the surface; its sort is unchecked against measurements", "r²SCAN": 78.01, "HSE06": 77.94, "PBEsol": 77.82}, {"member": "AlCl3", "note": "2p3/2 of Al in AlCl3, bonded to 3 Cl, and to N of the surface; its sort is unchecked against measurements", "r²SCAN": 78.93, "HSE06": 78.87, "PBEsol": 78.68}], "agreement": {"margin": 0.1, "all methods": {"on_each_member's_sign": {"agree": 4, "disagree": 0}, "on_each_pair's_order": {"agree": 6, "disagree": 0}}, "HSE06 against r²SCAN": {"on_each_member's_sign": {"agree": 4, "disagree": 0}, "on_each_pair's_order": {"agree": 6, "disagree": 0}, "mean_difference": -0.07, "mean_absolute_difference_as_percent_of_the_mean_size": 0.1, "mean_absolute_difference_in_changes_between_members_as_percent_of_their_mean_size": 0.6}, "PBEsol against r²SCAN": {"on_each_member's_sign": {"agree": 4, "disagree": 0}, "on_each_pair's_order": {"agree": 6, "disagree": 0}, "mean_difference": -0.163, "mean_absolute_difference_as_percent_of_the_mean_size": 0.2, "mean_absolute_difference_in_changes_between_members_as_percent_of_their_mean_size": 5.9}}}, {"quantity": "shift of the named atom's line from the free molecule's, in eV", "methods_and_checks": ["Plane-wave PAW DFT in VASP 6.6.1, as the difference of total energies with and without a core hole, corrected on a surface for the hole's periodic images. Each functional takes the same structure, which r²SCAN+rVV10 in our DFT code relaxed, mostly from a learned potential's proposal. Each element's binding energies are tied to one measured line, so the functionals' agreement on their size shows little, and it's their changes between members that test them. The runs have a frozen core, and on our test molecules r²SCAN's 2p shifts of Al, Si, P and S were on average 6 to 7% larger than all-electron PySCF's, by up to 0.6 eV, and some metals' were off by as large a share or more. A small shift whose initial- and final-state parts nearly cancel can be off by a larger one. A member with unlike atoms of an element gives the sort that its note names. Unless the quantity names an element, that atom can be of another element from one member to the next, as the one that binds comes first. Outside metals each face has its own zero, its vacuum level, so a change of binding energy between faces includes that of their potentials, and spectra wouldn't show it as it stands. Members can differ in their site and coverage, and their own records have the known errors."], "members": [{"member": "AlMe3", "note": "2p3/2 of Al in AlMe3, bonded to 3 C, and to N of the surface; counted from free AlMe3's Al bonded to 3 C; its sort is unchecked against measurements", "r²SCAN": -3.33, "HSE06": -3.37, "PBEsol": -3.39}, {"member": "AlMe2Cl", "note": "2p3/2 of Al in AlMe2Cl, bonded to 2 C and Cl, and to N of the surface; counted from free AlMe2Cl's Al bonded to 2 C and Cl; its sort is unchecked against measurements", "r²SCAN": -3.42, "HSE06": -3.47, "PBEsol": -3.46}, {"member": "AlMeCl2", "note": "2p3/2 of Al in AlMeCl2, bonded to C and 2 Cl, and to N of the surface; counted from free AlMeCl2's Al bonded to C and 2 Cl; its sort is unchecked against measurements", "r²SCAN": -3.53, "HSE06": -3.59, "PBEsol": -3.56}, {"member": "AlCl3", "note": "2p3/2 of Al in AlCl3, bonded to 3 Cl, and to N of the surface; counted from free AlCl3's Al bonded to 3 Cl; its sort is unchecked against measurements", "r²SCAN": -3.71, "HSE06": -3.77, "PBEsol": -3.73}], "agreement": {"margin": 0.1, "all methods": {"on_each_member's_sign": {"agree": 4, "disagree": 0}, "on_each_pair's_order": {"agree": 4, "disagree": 0, "too_close_to_tell": 2}}, "HSE06 against r²SCAN": {"on_each_member's_sign": {"agree": 4, "disagree": 0}, "on_each_pair's_order": {"agree": 5, "disagree": 0, "too_close_to_tell": 1}, "mean_difference": -0.0525, "mean_absolute_difference_as_percent_of_the_mean_size": 1.5, "mean_absolute_difference_in_changes_between_members_as_percent_of_their_mean_size": 5.6}, "PBEsol against r²SCAN": {"on_each_member's_sign": {"agree": 4, "disagree": 0}, "on_each_pair's_order": {"agree": 4, "disagree": 0, "too_close_to_tell": 2}, "mean_difference": -0.0375, "mean_absolute_difference_as_percent_of_the_mean_size": 1.1, "mean_absolute_difference_in_changes_between_members_as_percent_of_their_mean_size": 10.4}}}, {"quantity": "C 1s binding energy from the clean face's vacuum level, in eV", "methods_and_checks": ["Plane-wave PAW DFT in VASP 6.6.1, as the difference of total energies with and without a core hole, corrected on a surface for the hole's periodic images. Each functional takes the same structure, which r²SCAN+rVV10 in our DFT code relaxed, mostly from a learned potential's proposal. Each element's binding energies are tied to one measured line, so the functionals' agreement on their size shows little, and it's their changes between members that test them. The runs have a frozen core, and on our test molecules r²SCAN's 2p shifts of Al, Si, P and S were on average 6 to 7% larger than all-electron PySCF's, by up to 0.6 eV, and some metals' were off by as large a share or more. A small shift whose initial- and final-state parts nearly cancel can be off by a larger one. A member with unlike atoms of an element gives the sort that its note names. Unless the quantity names an element, that atom can be of another element from one member to the next, as the one that binds comes first. Outside metals each face has its own zero, its vacuum level, so a change of binding energy between faces includes that of their potentials, and spectra wouldn't show it as it stands. Members can differ in their site and coverage, and their own records have the known errors."], "members": [{"member": "AlMe3", "note": "1s of C in AlMe3, bonded to 3 H and Al; its sort is unchecked against measurements", "r²SCAN": 286.92, "HSE06": 286.93, "PBEsol": 287.0}, {"member": "AlMe2Cl", "note": "1s of C in AlMe2Cl, bonded to 3 H and Al; its sort is unchecked against measurements", "r²SCAN": 287.18, "HSE06": 287.21, "PBEsol": 287.26}, {"member": "AlMeCl2", "note": "1s of C in AlMeCl2, bonded to 3 H and Al; its sort is unchecked against measurements", "r²SCAN": 287.42, "HSE06": 287.45, "PBEsol": 287.5}], "agreement": {"margin": 0.1, "all methods": {"on_each_member's_sign": {"agree": 3, "disagree": 0}, "on_each_pair's_order": {"agree": 3, "disagree": 0}}, "HSE06 against r²SCAN": {"on_each_member's_sign": {"agree": 3, "disagree": 0}, "on_each_pair's_order": {"agree": 3, "disagree": 0}, "mean_difference": 0.0233, "mean_absolute_difference_as_percent_of_the_mean_size": 0.0, "mean_absolute_difference_in_changes_between_members_as_percent_of_their_mean_size": 4.0}, "PBEsol against r²SCAN": {"on_each_member's_sign": {"agree": 3, "disagree": 0}, "on_each_pair's_order": {"agree": 3, "disagree": 0}, "mean_difference": 0.08, "mean_absolute_difference_as_percent_of_the_mean_size": 0.0, "mean_absolute_difference_in_changes_between_members_as_percent_of_their_mean_size": 0.0}}}, {"quantity": "shift from the substrate's own line, of a surface atom that the species has changed, in eV", "methods_and_checks": ["Plane-wave PAW DFT in VASP 6.6.1, as the difference of total energies with and without a core hole, corrected on a surface for the hole's periodic images. Each functional takes the same structure, which r²SCAN+rVV10 in our DFT code relaxed, mostly from a learned potential's proposal. Each element's binding energies are tied to one measured line, so the functionals' agreement on their size shows little, and it's their changes between members that test them. The runs have a frozen core, and on our test molecules r²SCAN's 2p shifts of Al, Si, P and S were on average 6 to 7% larger than all-electron PySCF's, by up to 0.6 eV, and some metals' were off by as large a share or more. A small shift whose initial- and final-state parts nearly cancel can be off by a larger one. A member with unlike atoms of an element gives the sort that its note names. Unless the quantity names an element, that atom can be of another element from one member to the next, as the one that binds comes first. Outside metals each face has its own zero, its vacuum level, so a change of binding energy between faces includes that of their potentials, and spectra wouldn't show it as it stands. Members can differ in their site and coverage, and their own records have the known errors."], "members": [{"member": "AlMe3", "note": "1s of surface N bonded to 2 H and Si, and to Al of the species; its sort is unchecked against measurements", "r²SCAN": 2.28, "HSE06": 2.29, "PBEsol": 2.09}, {"member": "AlMe2Cl", "note": "1s of surface N bonded to 2 H and Si, and to Al of the species; its sort is unchecked against measurements", "r²SCAN": 2.43, "HSE06": 2.46, "PBEsol": 2.24}, {"member": "AlMeCl2", "note": "1s of surface N bonded to 2 H and Si, and to Al of the species; its sort is unchecked against measurements", "r²SCAN": 2.51, "HSE06": 2.53, "PBEsol": 2.32}, {"member": "AlCl3", "note": "1s of surface N bonded to 2 H and Si, and to Al of the species; its sort is unchecked against measurements", "r²SCAN": 2.6, "HSE06": 2.64, "PBEsol": 2.41}], "agreement": {"margin": 0.1, "all methods": {"on_each_member's_sign": {"agree": 4, "disagree": 0}, "on_each_pair's_order": {"agree": 4, "disagree": 0, "too_close_to_tell": 2}}, "HSE06 against r²SCAN": {"on_each_member's_sign": {"agree": 4, "disagree": 0}, "on_each_pair's_order": {"agree": 4, "disagree": 0, "too_close_to_tell": 2}, "mean_difference": 0.025, "mean_absolute_difference_as_percent_of_the_mean_size": 1.0, "mean_absolute_difference_in_changes_between_members_as_percent_of_their_mean_size": 9.6}, "PBEsol against r²SCAN": {"on_each_member's_sign": {"agree": 4, "disagree": 0}, "on_each_pair's_order": {"agree": 4, "disagree": 0, "too_close_to_tell": 2}, "mean_difference": -0.19, "mean_absolute_difference_as_percent_of_the_mean_size": 7.7, "mean_absolute_difference_in_changes_between_members_as_percent_of_their_mean_size": 0.0}}}, {"quantity": "Cl 2p3/2 binding energy from the clean face's vacuum level, in eV", "methods_and_checks": ["Plane-wave PAW DFT in VASP 6.6.1, as the difference of total energies with and without a core hole, corrected on a surface for the hole's periodic images. Each functional takes the same structure, which r²SCAN+rVV10 in our DFT code relaxed, mostly from a learned potential's proposal. Each element's binding energies are tied to one measured line, so the functionals' agreement on their size shows little, and it's their changes between members that test them. The runs have a frozen core, and on our test molecules r²SCAN's 2p shifts of Al, Si, P and S were on average 6 to 7% larger than all-electron PySCF's, by up to 0.6 eV, and some metals' were off by as large a share or more. A small shift whose initial- and final-state parts nearly cancel can be off by a larger one. A member with unlike atoms of an element gives the sort that its note names. Unless the quantity names an element, that atom can be of another element from one member to the next, as the one that binds comes first. Outside metals each face has its own zero, its vacuum level, so a change of binding energy between faces includes that of their potentials, and spectra wouldn't show it as it stands. Members can differ in their site and coverage, and their own records have the known errors."], "members": [{"member": "AlMe2Cl", "note": "2p3/2 of Cl in AlMe2Cl, bonded to Al; its sort is unchecked against measurements", "r²SCAN": 202.6, "HSE06": 202.55, "PBEsol": 202.62}, {"member": "AlMeCl2", "note": "2p3/2 of Cl in AlMeCl2, bonded to Al; its sort is unchecked against measurements", "r²SCAN": 202.92, "HSE06": 202.88, "PBEsol": 202.92}, {"member": "AlCl3", "note": "2p3/2 of Cl in AlCl3, bonded to Al; its sort is unchecked against measurements", "r²SCAN": 203.2, "HSE06": 203.16, "PBEsol": 203.2}], "agreement": {"margin": 0.1, "all methods": {"on_each_member's_sign": {"agree": 3, "disagree": 0}, "on_each_pair's_order": {"agree": 3, "disagree": 0}}, "HSE06 against r²SCAN": {"on_each_member's_sign": {"agree": 3, "disagree": 0}, "on_each_pair's_order": {"agree": 3, "disagree": 0}, "mean_difference": -0.0433, "mean_absolute_difference_as_percent_of_the_mean_size": 0.0, "mean_absolute_difference_in_changes_between_members_as_percent_of_their_mean_size": 1.7}, "PBEsol against r²SCAN": {"on_each_member's_sign": {"agree": 3, "disagree": 0}, "on_each_pair's_order": {"agree": 3, "disagree": 0}, "mean_difference": 0.00667, "mean_absolute_difference_as_percent_of_the_mean_size": 0.0, "mean_absolute_difference_in_changes_between_members_as_percent_of_their_mean_size": 3.3}}}]}